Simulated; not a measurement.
{"material": "TiRu on 3C-SiC(110)", "family": "contacts to silicon carbide", "design": {"semiconductor": "3C-SiC", "face": "(110)", "contact": "TiRu"}, "name": "TiRu on 3C-SiC(110)", "semiconductor": "3C-SiC", "semiconductor_face": "(110)", "contact": "TiRu", "contact_structure": "relaxed from COD 1537946", "contact_space_group": "Pm-3m", "spin": "none, so any magnetic order is left out", "terminating_element": null, "segregated_element": null, "method": "Periodic cells of alternating semiconductor and contact, each with two interfaces and its own orientation of the contact, which takes the strain. The learned potential PET-MAD chose each cell's endings and arrangement. Our DFT code then relaxed all but the semiconductor's middle in r²SCAN (PAW, 480 eV). A barrier joins r²SCAN's Fermi level to the bulk's HSE06 band edges through the electrostatic potential in that middle, with spin–orbit coupling in the valence edge. It and the interface energy are means of the cell's two interfaces. The interface energy is against the bulk semiconductor and the strained contact, whose strain energy is the learned potential's, at the chemical potentials given, which are in the middle of any range that is left free, and against the pure element for any added atoms. That with no reservoir has each cell at the potentials that favour it least, of those that the two crystals allow. A relaxation has settled once its forces are under 0.12 eV/Å and the next step promises under 0.03 eV, or once they are under 0.35 eV/Å and two steps have gained under 0.03 eV.", "check_against_measurements": {"summary": "This method failed its comparison with measurements on such contacts. Against 8 published barriers of cleanly laid or reacted contacts on bare 6H-SiC, it was 0.39 eV off (root mean square), and 0.18 eV too high on average. Seven more, on oxygen-covered 3C-SiC, were 0.71 eV too low. Over all 15, the difference between two contacts was 0.51 eV off, which is worse than the 0.41 eV of predicting none, and had the right sign in only 12 of 23 pairs that differ by 0.2 eV or more. Most compounds, and interface energies, are unchecked. The calculated gaps are 0.11 to 0.14 eV under the measured ones in Hara's thesis (Kyoto University). So these values are this method's, and aren't known to be a real contact's.", "properties": {}}, "notes": ["with one cell, the barrier is that of the arrangement found, and another search could give a different one", "every interface is clean and at 0 K; the search lets the outer 3 to 4 Å of each crystal mix, which for a reactive metal can take up most or all of the contact, as that may be only 11 Å thick", "the search is short and can miss the lowest arrangement, and the barriers have no image lowering or band bending", "the k-mesh is shifted to leave out the zone's centre, so states at a band's very edge aren't sampled; a negative barrier means that the Fermi level lies in the band, and its size is rough", "VASP supplied the band edges' small steps from the k-mesh to the true extrema, and the spin–orbit shift"], "electron_barrier_eV": 0.08, "hole_barrier_eV": 2.14, "hse06_band_gap_eV": 2.22, "interface_energy_J_per_m2": 1.59, "interface_energy_with_no_reservoir_J_per_m2": 1.59, "values_are": "means over the cells", "cells_without_a_result": 0, "barrier_standard_error_eV": 0.27, "barrier_standard_error_is": "from the 0.27 eV by which such a contact's cells usually scatter", "chemical_potentials_against_the_elements_eV": {"Si": -0.36, "C": -0.36, "Ti": -0.85, "Ru": -0.85}, "cells": [{"contact_face": "(110)", "contact_strains_percent": [0.4, 0.4], "area_angstrom2": 26.8, "formula": "C24Ru14Si24Ti14", "electron_barrier_eV": 0.08, "hole_barrier_eV": 2.14, "interface_energy_J_per_m2": 1.59, "k_mesh": [6, 6, 1], "largest_force_eV_per_angstrom": 0.098, "relaxation_settled": true, "thickest_mixed_layer_angstrom": 0.0, "contact_atoms": 28, "contact_atoms_over_3.6_angstrom_from_the_semiconductors": 20, "structure_from_the_learned_potential": {"lattice_angstrom": [[3.079, 4.354, 0.0], [-3.079, 4.354, 0.0], [-1.547, -2.178, 33.533]], "species": ["Ti", "Ti", "Ru", "Ru", "Ru", "Ru", "Ti", "Ti", "C", "C", "Si", "Si", "Si", "Si", "C", "C", "Si", "C", "Si", "C", "Si", "C", "Si", "C", "Si", "C", "Si", "C", "Si", "C", "Si", "C", "Si", "C", "Si", "C", "Si", "C", "Si", "C", "Si", "C", "Si", "C", "Si", "C", "Si", "C", "C", "C", "Si", "Si", "Si", "Si", "C", "C", "Ti", "Ti", "Ru", "Ru", "Ru", "Ru", "Ti", "Ti", "Ru", "Ru", "Ti", "Ti", "Ru", "Ru", "Ti", "Ti", "Ru", "Ru", "Ti", "Ti"], "cartesian_positions_angstrom": [[-1.536, 6.438, -12.459], [1.543, 6.438, -12.458], [0.006, 8.61, -12.394], [0.006, 4.256, -12.394], [0.002, 2.053, -10.344], [0.002, 6.407, -10.344], [-1.534, 4.285, -10.108], [1.545, 4.285, -10.108], [0.0, 3.303, -8.491], [0.0, 7.656, -8.491], [-1.538, 6.509, -8.413], [1.541, 6.509, -8.413], [0.002, 4.346, -6.946], [0.002, -0.008, -6.946], [-1.538, 5.419, -6.916], [1.541, 5.42, -6.914], [-1.538, 6.532, -5.374], [0.0, 7.617, -5.404], [-1.538, 2.18, -5.374], [0.002, 3.264, -5.404], [-3.079, 4.354, -3.848], [-1.539, 5.442, -3.848], [0.0, 4.354, -3.848], [1.539, 5.442, -3.848], [-1.539, 6.531, -2.309], [0.0, 7.619, -2.309], [-1.539, 2.177, -2.309], [0.0, 3.265, -2.309], [-3.079, 4.354, -0.77], [-1.539, 5.442, -0.77], [0.0, 4.354, -0.77], [1.539, 5.442, -0.77], [-1.539, 6.531, 0.77], [0.0, 7.619, 0.77], [-1.539, 2.177, 0.77], [0.0, 3.265, 0.77], [-3.079, 4.354, 2.309], [-1.539, 5.442, 2.309], [0.0, 4.354, 2.309], [1.539, 5.442, 2.309], [-1.539, 6.531, 3.848], [0.0, 7.619, 3.848], [-1.539, 2.177, 3.848], [0.0, 3.265, 3.848], [-3.079, 4.355, 5.374], [-1.539, 5.439, 5.403], [-0.0, 4.354, 5.375], [1.539, 5.439, 5.403], [0.001, 7.594, 6.913], [0.001, 3.24, 6.914], [-1.539, 2.166, 6.946], [1.54, 2.166, 6.946], [-0.001, 8.683, 8.412], [-0.001, 4.329, 8.412], [-1.54, 5.475, 8.489], [1.539, 5.475, 8.489], [0.001, 6.46, 10.106], [0.001, 2.107, 10.107], [1.54, 4.229, 10.344], [-1.539, 4.229, 10.344], [-1.538, 6.431, 12.392], [1.541, 6.431, 12.392], [0.0, 8.612, 12.456], [0.0, 4.258, 12.456], [1.539, 4.262, 14.596], [-1.539, 4.262, 14.596], [-0.0, 2.085, 14.597], [-0.0, 6.439, 14.597], [-1.54, 6.439, 16.765], [1.538, 6.439, 16.765], [-0.002, 8.616, 16.765], [-0.002, 4.262, 16.765], [-1.541, 4.263, 18.935], [1.537, 4.263, 18.935], [-0.003, 6.44, 18.933], [-0.003, 2.086, 18.933]]}, "structure_relaxed_in_r2scan": {"lattice_angstrom": [[3.079, 4.354, 0.0], [-3.079, 4.354, 0.0], [-1.543, -2.183, 33.505]], "species": ["Ti", "Ti", "Ru", "Ru", "Ru", "Ru", "Ti", "Ti", "C", "C", "Si", "Si", "Si", "Si", "C", "C", "Si", "C", "Si", "C", "Si", "C", "Si", "C", "Si", "C", "Si", "C", "Si", "C", "Si", "C", "Si", "C", "Si", "C", "Si", "C", "Si", "C", "Si", "C", "Si", "C", "Si", "C", "Si", "C", "C", "C", "Si", "Si", "Si", "Si", "C", "C", "Ti", "Ti", "Ru", "Ru", "Ru", "Ru", "Ti", "Ti", "Ru", "Ru", "Ti", "Ti", "Ru", "Ru", "Ti", "Ti", "Ru", "Ru", "Ti", "Ti"], "cartesian_positions_angstrom": [[-1.537, 6.458, -12.458], [1.542, 6.458, -12.458], [0.002, 8.628, -12.392], [0.002, 4.274, -12.392], [0.002, 2.05, -10.335], [0.002, 6.404, -10.335], [-1.537, 4.297, -10.135], [1.542, 4.297, -10.135], [0.001, 3.31, -8.494], [0.001, 7.664, -8.494], [-1.538, 6.518, -8.418], [1.54, 6.518, -8.418], [0.001, 4.348, -6.956], [0.001, -0.006, -6.956], [-1.538, 5.423, -6.905], [1.54, 5.423, -6.905], [-1.539, 6.534, -5.382], [-0.0, 7.62, -5.396], [-1.539, 2.18, -5.382], [0.0, 3.266, -5.396], [-3.079, 4.354, -3.848], [-1.539, 5.442, -3.848], [0.0, 4.354, -3.848], [1.539, 5.442, -3.848], [-1.539, 6.531, -2.309], [0.0, 7.619, -2.309], [-1.539, 2.177, -2.309], [0.0, 3.265, -2.309], [-3.079, 4.354, -0.77], [-1.539, 5.442, -0.77], [0.0, 4.354, -0.77], [1.539, 5.442, -0.77], [-1.539, 6.531, 0.77], [0.0, 7.619, 0.77], [-1.539, 2.177, 0.77], [0.0, 3.265, 0.77], [-3.079, 4.354, 2.309], [-1.539, 5.442, 2.309], [0.0, 4.354, 2.309], [1.539, 5.442, 2.309], [-1.539, 6.531, 3.848], [0.0, 7.619, 3.848], [-1.539, 2.177, 3.848], [0.0, 3.265, 3.848], [-3.078, 4.357, 5.382], [-1.539, 5.443, 5.396], [0.0, 4.357, 5.382], [1.54, 5.443, 5.396], [0.0, 7.598, 6.905], [0.0, 3.244, 6.905], [-1.539, 2.17, 6.956], [1.539, 2.17, 6.956], [-0.0, 8.693, 8.418], [-0.0, 4.34, 8.418], [-1.54, 5.485, 8.494], [1.539, 5.485, 8.494], [0.001, 6.471, 10.138], [0.001, 2.118, 10.138], [1.539, 4.225, 10.337], [-1.539, 4.225, 10.337], [-1.539, 6.448, 12.394], [1.539, 6.448, 12.394], [-0.0, 8.632, 12.461], [-0.0, 4.278, 12.461], [1.539, 4.27, 14.59], [-1.54, 4.27, 14.59], [-0.001, 2.093, 14.586], [-0.001, 6.446, 14.586], [-1.54, 6.445, 16.755], [1.538, 6.445, 16.755], [-0.001, 8.621, 16.755], [-0.001, 4.268, 16.755], [-1.54, 4.268, 18.92], [1.538, 4.268, 18.92], [-0.001, 6.445, 18.925], [-0.001, 2.092, 18.925]]}}], "run_times": ["structure search with the learned potential PET-MAD, 3 runs (76 to 177 atoms): 506 to 1,884 s each on 16 vCPUs (AMD EPYC).", "r²SCAN relaxation in our DFT code (76 atoms): 77 s on 16 vCPUs (Intel Xeon).", "r²SCAN single point in our DFT code (76 atoms): 186 s on 16 vCPUs (Intel Xeon)."]}